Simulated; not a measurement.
{"formula": "KGdO2", "space_group": "R-3m", "property": "Mössbauer parameters", "of": {"nucleus": "155Gd"}, "method": {"name": "r²SCAN", "program": "dft", "known_error": "In our tests its isomer shifts missed 17 measured ones by 0.02 mm/s on average, of a range of 0.7."}, "notes": ["The parameters are for atoms at rest. Velocities are for the γ ray of 86.5 keV. The coupling is eQVzz, for the ground level's tabulated quadrupole moment Q of +1270 mb (Stone, IAEA, INDC(NDS)-0833, 2021).", "The isomer shift is against a source in SmPd₃, from the density at the nucleus by a straight line that is fitted to the measured shifts of 17 sites. Thirteen of those sites are in closely related silicides, and none is in an oxide. In our tests on three metals, Vzz was 0.4 to 1.6 times the measured one.", "Spin–orbit coupling is left out, which can move the gradients at and beside Gd. In our tests it moved some heavy elements' by next to nothing, and Bi's in Bi₂Se₃ by over half.", "The gradients are those of the magnetic state, whose order, uneven filling of the orbitals or slight distortion can give a site a gradient or an asymmetry that the structure's symmetry forbids.", "The remaining notes are on the crystal's structure and ground state.", "The gap in r²SCAN is typically 20 to 30% too narrow, by our tests.", "r²SCAN can choose the wrong magnetic order, or give one to a crystal that really has none."], "values": {"sites": {"Gd": {"isomer_shift_mm_per_s": 0.5, "quadrupole_coupling_mm_per_s": 7.79, "Vzz_1e21_V_per_m2": 17.7, "asymmetry": 0.0, "Vzz_axis": "along c"}}}, "structure": {"cell": {"a": 3.517, "c": 18.623}, "sites": [["K", "3a", 0, 0, 0], ["Gd", "3b", 0, 0, 0.5], ["O", "6c", 0, 0, 0.2296]], "relaxed_in": "r²SCAN", "starting_structure": "a calculated one from the Materials Project"}, "ground_state": {"method": "r²SCAN", "program": "dft", "energy_above_hull_meV_per_atom": 0, "magnetic_order": "antiferromagnetic"}, "notes_on_the_results": {"notes": ["No hyperfine field is given, since in our tests at Eu and Gd its contact part was 3 to 8 times the whole measured field."]}, "run_times": {"this_property": ["r²SCAN single point with electric field gradients (8 atoms, 392 k-points, spin-polarised): 25 s on 16 vCPUs (Intel Xeon)."]}}